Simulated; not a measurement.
{"formula": "BiAlTeO6", "space_group": "P312", "property": "second-order optical susceptibility", "method": {"name": "r²SCAN perturbation theory to third order, for the electrons at low frequency with the ions held", "program": "The DFT code, with our own scripts for the figures over directions", "known_error": "In our tests on 17 crystals with gaps over 1.5 eV in r²SCAN, a main entry was typically 15% from the one measured with infrared light and at worst 3 times it, in NaNO₂, and small entries were far rougher."}, "notes": ["The response has local fields but no excitons, and keeps r²SCAN's own gap, which is about 3.5 eV on its k-mesh, though a mesh can miss the band edges.", "d is half of χ⁽²⁾, in Voigt's notation with x along a and z along c. Symmetry, and Kleinman's at low frequency, gives the entries that aren't listed, and all change sign in the inverted crystal.", "A powder's d is Kurtz and Perry's root mean square over orientations, which ignores phase matching. The largest d is a size, without its sign.", "Miller's ratio is the powder's d over the cube of the mean linear susceptibility.", "A direction in square brackets is a lattice vector's.", "The tests that give the known error had no compound of Bi.", "The values leave out spin–orbit coupling.", "The remaining notes are on the crystal's structure and ground state.", "With spin–orbit coupling a gap in r²SCAN is usually too narrow, so it needn't be nearer the real one than the gap without."], "values": {"powder_d_pm_per_V": 2.31, "largest_d_with_pump_and_harmonic_polarised_alike_pm_per_V": 3.34, "light_polarised_for_that_d": "along [1 −1 0]", "d_pm_per_V": {"d22": -3.34}, "refractive_indices_for_light_polarised": {"across c": 2.092, "along c": 2.13}, "miller_ratio_pm_per_V": 0.057}, "structure": {"cell": {"a": 5.078, "c": 5.019}, "sites": [["Bi", "1a", 0, 0, 0], ["Al", "1d", "1/3", "2/3", 0.5], ["Te", "1f", "2/3", "1/3", 0.5], ["O", "6l", 0.0024, 0.3749, 0.2893]], "relaxed_in": "r²SCAN", "starting_structure": "a calculated one from the Open Quantum Materials Database"}, "ground_state": {"method": "r²SCAN", "program": "dft", "energy_above_hull_meV_per_atom": 0, "magnetic_order": "none"}, "notes_on_the_results": {"notes": ["The remaining notes are on the crystal's structure and ground state.", "Without spin–orbit coupling, a wide gap in r²SCAN of an oxide of Bi is typically within about 10% of the measured edge of absorption."]}, "run_times": {"this_property": ["r²SCAN DFPT Raman tensors and χ⁽²⁾ with their ground state (9 atoms, 3×3×3 k-mesh, 5×5×5 k-mesh for the density and further k-points of its own for the field's response): 33 s on 16 vCPUs (AMD EPYC)."]}}